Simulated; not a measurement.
{"formula": "ReMnIr6", "space_group": "P4/mmm", "property": "magnetic ground state among collinear orders", "method": {"name": "r²SCAN", "program": "dft", "known_error": "On metals of V to Ni other than oxides and halides in our tests, it told rightly whether a magnet has a net moment or is an antiferromagnet in 82 of 96, made strong magnets' net moments 14% too large on average, and gave moments to 13 of 22 that have no magnetic order. Its competing phases and elements may have used any of our builds. Put on one zero, their energies agreed within 0.13 meV per atom in nine of ten, but about one magnetic run in fifty ended in another state."}, "notes": ["The moments are spins alone, and a site's is that within a sphere whose radius is about 0.4 of its atom's shortest bond.", "A label such as Ir2 counts that element's sites, in the structure's order.", "The values with spin–orbit coupling rest on a further run, with no atom moved and the spins started along c. All the others leave it out.", "Plain r²SCAN's moments in the antiferromagnetic metals that we tested were about right where the measured ones are large, but 1 to 2 μB too high where those are about 2 μB or less. Plain r²SCAN also gives moments, small or large, to many metals that have no magnetic order."], "caution": "Some of these results are doubtful; see the notes after them.", "values": {"magnetic_order": "antiferromagnetic", "kind_of_order_is_decided_in_this_method": true, "net_moment_μB_per_formula_unit": 0.0, "site_moments_μB": {"Mn": [3.68, -3.68], "Ir2": [0.08, -0.08]}, "with_spin_orbit": {"sizes_of_spin_moments_μB": {"Mn": 3.67}}, "without_it_on_the_same_k_points": {"sizes_of_spin_moments_μB": {"Mn": 3.69}}, "list_of_orders": [{"order": "the ground state's order (spins opposed in none of the Mn–Mn pairs at 3.84 Å and all at 7.69 Å)", "energy_meV_per_magnetic_atom": -27}, {"order": "parallel spins", "energy_meV_per_magnetic_atom": 0}, {"order": "spins opposed in all of the Mn–Mn pairs at 3.84 Å and none at 7.69 Å", "energy_meV_per_magnetic_atom": 55}, {"order": "spins opposed in all of the Mn–Mn pairs at 3.84 Å and all at 7.69 Å", "energy_meV_per_magnetic_atom": 60}]}, "structure": {"cell": {"a": 3.836, "c": 7.696}, "sites": [["Re", "1a", 0, 0, 0], ["Mn", "1b", 0, 0, 0.5], ["Ir", "1c", 0.5, 0.5, 0], ["Ir", "1d", 0.5, 0.5, 0.5], ["Ir", "4i", 0, 0.5, 0.2452]], "relaxed_in": "r²SCAN", "starting_structure": "a calculated one from the Alexandria database"}, "ground_state": {"method": "r²SCAN", "program": "dft", "energy_above_hull_meV_per_atom": 0}, "notes_on_the_results": {"notes": ["By their coarse meshes of k-points, the list's energies can be several meV off.", "Spins are parallel out to 7.67 Å, and opposed in all of the Mn–Mn pairs at 7.70 Å and in none at 8.58 Å. The spins form alternating (001) layers, 7.7 Å apart.", "This is the lowest state found from six collinear starts. The list's distances and energies, per Mn, are from rougher runs with fewer k-points, on the structure relaxed from parallel spins. With the two compared states relaxed and with the full k-points, this state lies 27 meV per Mn below parallel spins. The list leaves out further states, from +83 up."]}}